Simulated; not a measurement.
{"formula": "SrIrIn4", "space_group": "Pmma", "property": "Seebeck coefficient against doping and temperature", "of": {"carriers": "holes"}, "method": {"name": "Boltzmann equation at a constant relaxation time, on r²SCAN's bands with spin–orbit coupling", "program": "The DFT code and BoltzTraP2 26.3.1", "known_error": "In our tests on six undoped semimetals at 300 K, it had the wrong sign in four, and missed the measured coefficients by 9 to 177 μV/K. In later tests with the DFT code on ScAs and WSi₂, whose bands overlap by over 1 eV, it had the right signs, and missed their small coefficients by up to 7 μV/K. Our only test on a doped crystal whose bands overlap by over 0.1 eV in r²SCAN was Cu₃SbSe₄, which is really a semiconductor, and there it missed measured coefficients by up to 340 μV/K. Our checks add no k-points between the lines that a note describes, so a value can occasionally be off by several times what they show, above all where many bands cross near an edge, as in a supercell."}, "notes": ["Each mass is that of one parabolic band with as many holes and the same conductivity or Seebeck coefficient. Those are of the holes alone, and count the undoped crystal's own among them.", "The values without an axis are for grains of all orientations side by side.", "While one sign of carrier conducts, the coefficient depends on how the relaxation time changes with energy, and not on its length. The second set of values has scattering in proportion to the density of states, which in doped crystals missed measurements by more, nearly always falling short, and sometimes had the wrong sign. Among undoped semimetals it had the measured sign in CoSi, NbP, NbAs, TaAs and ScAs, but on r²SCAN's bands not in Fe₂VAl.", "The highest power factor is sought among the dopings of 10¹⁷ to 10²¹ per cm³ that give the coefficient the carriers' own sign, and leave the Fermi level within 0.5 eV of the overlap.", "Doping only moves the Fermi level in the static crystal's bands, which is crude at 10²¹ per cm³. Phonon drag and polarons are left out, and whether the crystal can be so doped or so heated isn't calculated."], "caution": "Some of these results are doubtful; see the notes after them.", "structure": {"cell": {"a": 8.693, "b": 4.346, "c": 7.695}, "sites": [["Sr", "2e", 0.25, 0, 0.3948], ["Ir", "2e", 0.25, 0, 0.8107], ["In", "2a", 0, 0, 0], ["In", "2f", 0.25, 0.5, 0.0589], ["In", "4j", 0.067, 0.5, 0.6918]], "relaxed_in": "r²SCAN", "starting_structure": "a calculated one from the Materials Project"}, "values": {"net_doping_per_cm3": [1e+18, 1e+19, 1e+20, 1e+21], "seebeck_coefficient_microvolt_per_K": {"300 K": [2, 2, 2, 2], "600 K": [5, 5, 5, 4], "900 K": [7, 7, 7, 6]}, "seebeck_coefficient_with_scattering_by_density_of_states_microvolt_per_K": {"300 K": [-11, -11, -12, -15], "600 K": [-21, -21, -22, -26], "900 K": [-28, -28, -29, -34]}, "seebeck_coefficient_by_axis_microvolt_per_K": {"a": {"300 K": [7, 7, 7, 15], "600 K": [19, 19, 19, 25], "900 K": [26, 26, 26, 31]}, "b": {"300 K": [0, 0, 0, -2], "600 K": [1, 1, 1, -2], "900 K": [3, 3, 3, 0]}, "c": {"300 K": [1, 1, 1, -2], "600 K": [1, 1, 0, -5], "900 K": [0, 0, 0, -6]}}, "conductivity_over_relaxation_time_1e18_per_ohm_m_s": {"300 K": [210, 210, 210, 220], "600 K": [210, 210, 210, 220], "900 K": [210, 210, 210, 210]}, "conductivity_over_relaxation_time_by_axis_1e18_per_ohm_m_s": {"a": {"300 K": [140, 140, 140, 150], "600 K": [140, 140, 140, 160], "900 K": [140, 140, 140, 160]}, "b": {"300 K": [330, 330, 330, 320], "600 K": [320, 320, 320, 320], "900 K": [320, 320, 320, 320]}, "c": {"300 K": [170, 170, 170, 170], "600 K": [170, 170, 170, 170], "900 K": [170, 170, 170, 160]}}, "undoped_seebeck_coefficient_microvolt_per_K": {"300 K": 2, "600 K": 5, "900 K": 7}, "undoped_seebeck_coefficient_with_scattering_by_density_of_states_microvolt_per_K": {"300 K": -11, "600 K": -21, "900 K": -28}, "undoped_seebeck_coefficient_by_axis_microvolt_per_K": {"a": {"300 K": 7, "600 K": 19, "900 K": 26}, "b": {"300 K": 0, "600 K": 1, "900 K": 3}, "c": {"300 K": 1, "600 K": 1, "900 K": 0}}, "undoped_conductivity_over_relaxation_time_1e18_per_ohm_m_s": {"300 K": 210, "600 K": 210, "900 K": 210}, "undoped_conductivity_over_relaxation_time_by_axis_1e18_per_ohm_m_s": {"a": {"300 K": 140, "600 K": 140, "900 K": 140}, "b": {"300 K": 330, "600 K": 320, "900 K": 320}, "c": {"300 K": 170, "600 K": 170, "900 K": 170}}, "undoped_carriers_of_each_sign_per_cm3": {"300 K": 3.1e+21, "600 K": 3.1e+21, "900 K": 3.2e+21}, "fermi_level_below_the_valence_band_top_eV": {"300 K": [1.47, 1.47, 1.48, 1.57], "600 K": [1.47, 1.47, 1.48, 1.56], "900 K": [1.46, 1.46, 1.47, 1.55]}, "conductivity_mass_in_electron_masses": {"300 K": [0.7, 0.7, 0.71, 0.78], "600 K": [0.7, 0.7, 0.71, 0.79], "900 K": [0.71, 0.71, 0.72, 0.8]}, "seebeck_mass_in_electron_masses": {"300 K": [0.31, 0.31, 0.31, 0.54], "600 K": [0.39, 0.39, 0.39, 0.49], "900 K": [0.39, 0.39, 0.4, 0.47]}, "highest_power_factor_over_relaxation_time_1e10_W_per_m_K2_s": {"300 K": null, "600 K": null, "900 K": null}, "doping_at_that_power_factor_per_cm3": {"300 K": null, "600 K": null, "900 K": null}, "seebeck_coefficient_at_that_power_factor_microvolt_per_K": {"300 K": null, "600 K": null, "900 K": null}, "overlap_of_these_bands_eV": 2.4}, "ground_state": {"method": "r²SCAN", "program": "dft", "energy_above_hull_meV_per_atom": 0, "magnetic_order": "none"}, "notes_on_the_results": {"notes": ["The undoped crystal's own electrons and holes change the coefficient by 10 μV/K or more up to 10²¹ per cm³ at 300 K, up to 10²¹ at 600 K and up to 10²¹ at 900 K, and the second set's often at heavier doping and lower temperature too. Those values hang on the overlap, and on giving electrons and holes the same relaxation time.", "The bands have an overlap of 2.40 eV, against an overlap of 2.58 eV without spin–orbit coupling. A narrow gap or an overlap can change much with the method, and these results with it.", "Within 0.3 eV of their top, the valence bands have maxima at Γ (one valley).", "The sums count the calculated bands' states within 1.2 eV of the band edges, with BoltzTraP2's limit on the Fermi function's argument (fd._FD_XMAX) set to 60. For the second set, our script finds the mean squared velocity at each energy in bins of 0.005 meV, on up to eight randomly shifted k-meshes.", "BoltzTraP2 interpolated the bands from 2,311 k-points that symmetry leaves distinct, and misses further points in and around the overlap by about 2 meV. The crystal's lattice planes lie up to 8.7 Å apart, so each k-point near a band edge was put on a line of 12 across the zone, at right angles to those planes. As a check, the sums were repeated with lines of half as many, and with a Fourier series that is smoother from one line to the next, and on a coarser mesh of the interpolated bands, each time with other random shifts. That changes the given tables of Seebeck coefficients and conductivities by 4% or less, with a coefficient's size taken as at least 86 μV/K and at most 500. Any that it changes by over 5%, or doesn't give, is null, as is an axis's coefficient wherever its conductivity is. So is any mass or power factor that rests on one, or itself changes by over 10%, or whose best doping isn't settled.", "If the real crystal has a gap, even HSE06 may leave it too narrow or closed, since the structure was relaxed without one, which can move the bonds that set it.", "The undoped values hang on the overlap, and the coefficient above all on the assumption that electrons and holes have the same relaxation time. At 300, 600 and 900 K the two sets disagree even in its sign, so the bands alone don't settle it."]}, "run_times": {"this_property": ["r²SCAN+SOC single point with band energies, 13 runs (12 atoms, 168 k-points): from 42 s (bands at 36 k-points) to 13 min (bands at 227 k-points) on 16 vCPUs, summing to 48 min.", "BoltzTraP2, band interpolation and Boltzmann transport, 4 runs (12 atoms, 17 bands): from 53 s to 1.9 min (both of those: 2,311 irreducible k-points) on 4 vCPUs (AMD EPYC), summing to 5.9 min.", "BoltzTraP2, band interpolation and search for valleys (12 atoms, 17 bands, 722 irreducible k-points): 18 s on 4 vCPUs (AMD EPYC).", "Together these used 13 vCPU-hours."]}}